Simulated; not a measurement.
{"formula": "V2Se3", "space_group": "P1", "property": "electric field gradients and quadrupole couplings", "method": {"name": "r²SCAN", "program": "our DFT code", "known_error": "In our tests on 74 crystals, none a known magnet or with a U, 83 quadrupole couplings lay typically 10% from the measured ones, but small ones can be far off, and in four salts with nearly degenerate d orbitals Fe's Mössbauer splittings were mostly 1.6 to 3 times too large."}, "notes": ["The gradients are for atoms at rest. Vzz is the tensor's principal value of largest size. A coupling is the size of eQVzz/h, for the isotope's tabulated quadrupole moment Q (Stone, IAEA, INDC(NDS)-0833, 2021). A site's number counts its element's sites in the structure's order.", "The gradients are those of the magnetic state, whose order, uneven filling of the orbitals or slight distortion can give a site a gradient or an asymmetry that the structure's symmetry forbids. Where it makes a site's atoms differ, the largest is given. An NQR line leaves out the hyperfine field of that order, which would split it.", "The remaining notes are on the crystal's structure and ground state.", "r²SCAN can choose the wrong magnetic order, or give one to a crystal that really has none."], "caution": "Some of these results are doubtful; see the notes after them.", "values": {"sites": {"V1": {"Vzz_1e21_V_per_m2": 4.69, "asymmetry": 0.95, "Vzz_axis": "towards a neighbouring Se", "isotope": "51V", "quadrupole_coupling_size_MHz": 5.9, "highest_NQR_line_MHz": 1.14}, "V2": {"Vzz_1e21_V_per_m2": -3.57, "asymmetry": 0.81, "Vzz_axis": "towards a neighbouring Se", "isotope": "51V", "quadrupole_coupling_size_MHz": 4.49, "highest_NQR_line_MHz": 0.894}, "V3": {"Vzz_1e21_V_per_m2": -2.65, "asymmetry": 0.07, "Vzz_axis": "towards a neighbouring Se", "isotope": "51V", "quadrupole_coupling_size_MHz": 3.33, "highest_NQR_line_MHz": 0.713}, "V4": {"Vzz_1e21_V_per_m2": 9.98, "asymmetry": 0.05, "Vzz_axis": "towards a neighbouring Se", "isotope": "51V", "quadrupole_coupling_size_MHz": 12.6, "highest_NQR_line_MHz": 2.69}, "Se1": {"Vzz_1e21_V_per_m2": -3.91, "asymmetry": 0.23}, "Se2": {"Vzz_1e21_V_per_m2": -5.91, "asymmetry": 0.22}, "Se3": {"Vzz_1e21_V_per_m2": -4.45, "asymmetry": 0.82}, "Se4": {"Vzz_1e21_V_per_m2": -3.27, "asymmetry": 0.81}, "Se5": {"Vzz_1e21_V_per_m2": 5.09, "asymmetry": 0.51}, "Se6": {"Vzz_1e21_V_per_m2": -5.62, "asymmetry": 0.32}}}, "structure": {"cell": {"a": 6.265, "b": 6.244, "c": 6.585, "alpha": 99.57, "beta": 102.77, "gamma": 118.08}, "sites": [["V", "1a", 0, 0, 0], ["V", "1a", 0.1214, 0.8119, 0.5112], ["V", "1a", 0.2785, 0.6845, -0.0305], ["V", "1a", 0.5907, 0.2933, 0.0326], ["Se", "1a", 0.0554, 0.4278, 0.2136], ["Se", "1a", 0.2114, 0.2447, 0.7599], ["Se", "1a", 0.392, 0.0734, 0.2671], ["Se", "1a", 0.5509, 0.9291, 0.7657], ["Se", "1a", 0.7265, 0.7437, 0.2139], ["Se", "1a", 0.864, 0.5864, 0.7277]], "relaxed_in": "r²SCAN", "starting_structure": "a calculated one from the Alexandria database"}, "ground_state": {"method": "r²SCAN", "program": "our DFT code", "energy_above_hull_meV_per_atom": 78, "magnetic_order": "ferromagnetic"}, "repeats": [{"of": "a calculation of field gradients", "report": ["Electric field gradients at V, by VASP in r²SCAN, for the crystal at rest. Vzz is the tensor's principal value of largest size, in 10²¹ V/m², and η its asymmetry. C_Q is the size of eQVzz/h, for ⁵¹V, which has spin 7/2 and Q = −52 mb. Every atom is held where it was in our DFT code's calculation of the field gradients.", "V1: Vzz = +4.54 towards a neighbouring Se and η = 0.94, so ⁵¹V has C_Q = 5.71 MHz and its highest NQR line at 1.11 MHz.", "V2: Vzz = −3.24 towards a neighbouring Se and η = 0.93, so ⁵¹V has C_Q = 4.07 MHz and its highest NQR line at 0.791 MHz.", "V3: Vzz = −2.67 towards a neighbouring Se and η = 0.17, so ⁵¹V has C_Q = 3.36 MHz and its highest NQR line at 0.718 MHz.", "V4: Vzz = +9.73 towards a neighbouring Se and η = 0.05, so ⁵¹V has C_Q = 12.2 MHz and its highest NQR line at 2.62 MHz.", "Of these sites V4 counts, since its gradient is the largest.", "Vzz at other sites: Se1 −3.90, Se2 −5.78, Se3 −4.38 (with η = 0.81, so of unsure sign), Se4 −3.16, Se5 +5.06, Se6 −5.48.", "In our tests in r²SCAN, gradients of over 10²¹ V/m² differed between the two codes by 2.5% in the median, and by 14% or more at one site in ten.", "The number of sites follows from the structure, which the repeat holds, so it isn't checked."]}], "notes_on_the_results": {"notes": ["By Löwdin's projections, V1's d orbitals hold 3.73 electrons, and dxy + dx²−y² − (dxz + dyz)/2 − dz² is +0.25, with z along the axis of Vzz; V2's d orbitals hold 3.69 electrons, and dxy + dx²−y² − (dxz + dyz)/2 − dz² is −0.27, with z along the axis of Vzz; V4's d orbitals hold 3.72 electrons, and dxy + dx²−y² − (dxz + dyz)/2 − dz² is +0.44, with z along the axis of Vzz. These counts move charge from anions to cations, so they compare only between sites with like neighbours, and to about 0.03 electron. A positive imbalance makes Vzz more positive, but uneven p orbitals, which aren't counted, often outweigh it.", "Where the asymmetry is near 1, Vzz's sign and axis say little.", "The remaining notes are on the crystal's structure and ground state.", "The crystal's relaxation moved far from the starting structure.", "Another structure of this formula, one built by analogy in space group P-1, lies 74 meV per atom below the crystal.", "Without a U, the gap in r²SCAN of a compound with moments on an open d shell can be several times too narrow."]}, "run_times": {"this_property": ["Our DFT code, r²SCAN single point with electric field gradients (10 atoms, 210 k-points, spin-polarised): 65 s on 16 vCPUs (AMD EPYC).", "Our DFT code, r²SCAN single point (10 atoms, 210 k-points, spin-polarised): 98 s on 16 vCPUs (AMD EPYC).", "Together these used 43 vCPU-minutes."]}}